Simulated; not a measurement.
{"formula": "Cu2CdGeTe2Se2", "space_group": "C2", "property": "refractive index and optical absorption", "method": {"name": "r²SCAN+rVV10 by independent particles, moved to HSE06's gap, without excitons, local fields, phonons or spin–orbit coupling", "program": "dft", "known_error": "In our tests on 54 crystals with direct gaps over 1.2 eV, it missed the refractive index measured below the gap by 3% on average, while Abbe numbers were about a quarter too high, and absorption near the edge was often only half the measured."}, "notes": ["The onsets share the error of HSE06's gap. In our tests on 80 compounds of Cu or Ag, HSE06 missed the measured gap by 0.35 eV on average, and was usually too narrow.", "The remaining notes are on the crystal's structure and ground state.", "The ground state's two gaps alone don't show whether spin–orbit coupling has inverted the bands.", "r²SCAN+rVV10 puts Cu's and Ag's filled d levels too high, so such a compound's gap is typically 0.6 to 1.1 eV too narrow, and can close."], "caution": "Some of these results are doubtful; see the notes after them.", "structure": {"cell": {"a": 12.835, "b": 5.953, "c": 5.943, "beta": 116.65}, "sites": [["Cu", "4c", 0.2498, 0, 0.2764], ["Cd", "2a", 0, 0.4912, 0], ["Ge", "2b", 0, 0.0285, 0.5], ["Te", "4c", 0.1401, 0.7749, 0.8708], ["Se", "4c", 0.1336, 0.2421, 0.3976]], "relaxed_in": "r²SCAN+rVV10", "starting_structure": "a calculated one from the Open Quantum Materials Database"}, "values": {"refractive_index_at_long_wavelengths": 3.33, "electronic_permittivity": 11.1, "refractive_index_at_589_nm": 3.36, "refractive_index_at_589_nm_by_polarisation": {"at 27° from c": 3.16, "along b": 3.15, "at 54° from a": 3.73}, "birefringence_at_long_wavelengths": 0.228, "birefringence_at_589_nm": 0.581, "abbe_number": null, "onset_of_direct_absorption_at_1_per_μm_eV": 0.85, "onset_above_band_gap_eV": 0.07, "onset_of_direct_absorption_at_10_per_μm_eV": 1.66, "direct_absorption_at_589_nm_per_μm": 32, "efficiency_of_an_ideal_solar_cell_0.5_μm_thick_by_direct_absorption_percent": 24.5}, "ground_state": {"method": "r²SCAN+rVV10", "program": "dft", "energy_above_hull_meV_per_atom": 21, "magnetic_order": "none"}, "notes_on_the_results": {"notes": ["Every transition is moved up by 0.60 eV, which makes the least direct gap 0.79 eV, as in HSE06. That is also its band gap.", "The transition across r²SCAN+rVV10's least direct gap, at Γ, is allowed: its Kane energy 2|p|²/m is 1.70 eV, as a mean over polarisations. Another strong transition lies only 0.10 eV higher, and isn't counted.", "Some polarisation reaches 1 per μm at 0.79 eV, and at 0.91 eV all of them do, a spread of 0.11 eV. The first polarisation lies at 54° from c and the last at 31° from c, 85° apart.", "Up to 8 eV, the mean ε₂, smoothed, has peaks of 9.9 at 2.1 eV, 11 at 4.6 eV and 9.3 at 5.6 eV.", "Light of 589 nm lies above the direct gap, so the index there is the real part of a complex one, which we haven't tested and which can change fast with the wavelength. The mean index doesn't rise from 656 nm to 486, where it is 3.92 and 2.61, so it has no Abbe number.", "Sunlight (AM1.5G) offers 55.4 mA/cm² above the band gap of 0.79 eV, of which a film 500 nm thick on a mirror, with no reflection at its front, absorbs 53.0. With only the radiative loss of a perfect absorber with that gap, a film's efficiency would be 24.5%. That is as uncertain as the absorption near the edge.", "The shift exceeds the gap that it corrects, so the strength of the absorption near the edge is uncertain. If p, d or f levels of Te form a band edge, spin–orbit coupling mixes them, which can shrink the spread between polarisations.", "Spin–orbit coupling, which is left out, narrows the least direct gap by 0.13 eV, and may move the onsets by as much."]}, "run_times": {"this_property": ["HSE06 single point with band energies, 2 runs (8 atoms, 75 k-points): 38 s (bands at 1 k-point) and 41 s (bands at 5 k-points) on 16 vCPUs (AMD EPYC).", "HSE06 single point (8 atoms, 75 k-points): 91 s on 16 vCPUs (Intel Xeon).", "r²SCAN+rVV10 single point with independent-particle optics, 2 runs (8 atoms, 180 k-points): 54 s (1 k-point for the optics, 11 empty bands) and 10 min (38 empty bands) on 4 vCPUs (AMD EPYC).", "Together these used 89 vCPU-minutes."]}}